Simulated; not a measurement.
{"formula": "TlPuVO6", "space_group": "C2", "property": "lattice thermal conductivity", "of": {"temperature_K": 300}, "method": {"name": "the phonons' Boltzmann equation by relaxation times, with three-phonon and isotope scattering but none by spins, and wave-like tunnelling between branches, on forces from r²SCAN", "program": "The DFT code and phono3py 4.13, with our own scripts for the force constants", "known_error": "In our tests near 300 K, some in PBEsol, crystals that were too anharmonic for this method or had imaginary modes came out at 0.3 to 4 times the measured value."}, "notes": ["The crystal is taken as perfectly ordered, and any mixing of its elements on one kind of site, as in a solid solution, would usually lower the conductivity, and greatly if their masses differ widely.", "The forces are those of the ferromagnetic state that was calculated, at 0 K. Heat that the spins carry is left out, and so is their scattering of phonons. That scattering would lower the lattice's part, above all where the spins are disordered. In our test at 300 K, MnF₂, MnO and MnTe, and NiO and Fe₂O₃ with a U, came out at 0.7 to 1.4 times their measured conductivities, but Cr₂O₃ at 3.4 times.", "An element's sites are numbered in the order in which the structure lists them.", "Pu is taken as one isotope, and the defects that radioactive decay leaves in a real crystal, which lower its conductivity, are left out.", "Wavevectors q are in the reciprocal axes of the conventional cell.", "The vibrations are calculated without spin–orbit coupling, which can shift them with such heavy atoms.", "We haven't tested the vibrations of any compound of Np, Pu, Am or Cm against measurement.", "The remaining notes are on the crystal's structure and ground state.", "A partly filled 5f shell has several states in r²SCAN, and a calculation can end in one that is up to 0.1 eV per atom above the lowest, with another gap and another ranking of the magnetic orders.", "r²SCAN puts the filled 5f levels of plutonium too high and the empty ones too low, so the real gap may be much wider than r²SCAN's, as it was by 1.5 to 2 eV in our tests of three dioxides.", "r²SCAN can choose the wrong magnetic order, or give one to a crystal that really has none."], "caution": "Some of these results are doubtful; see the notes after them.", "structure": {"cell": {"a": 5.014, "b": 11.19, "c": 5.894, "beta": 95.98}, "sites": [["Tl", "2a", 0, 0, 0], ["Pu", "2b", 0, 0.7162, 0.5], ["V", "2b", 0, 0.4383, 0.5], ["O", "4c", 0.1413, 0.5387, 0.3325], ["O", "4c", 0.2486, 0.7175, 0.7338], ["O", "4c", 0.248, 0.8565, 0.3473]], "relaxed_in": "r²SCAN", "starting_structure": "a calculated one from the Alexandria database"}, "values": {"conductivity_W_per_m_K": null}, "ground_state": {"method": "r²SCAN", "program": "dft", "energy_above_hull_meV_per_atom": 38, "magnetic_order": "ferromagnetic", "kind_of_order_is_decided_in_this_method": false}, "notes_on_the_results": {"notes": ["The conductivity isn't settled, since the fitted force constants give imaginary phonons, among them one of 10i cm⁻¹ at q = (6/11, 0, −6/11) (in the Brillouin zone of C2), with 54% of its kinetic energy on Pu, 26% on O (12% on O2) and 12% on Tl, which may be the fit's error or a real instability.", "With the imaginary modes simply left out, phono3py gives 0.54 W/(m K) at 300 K, as a mean over directions, with principal values from 0.37 to 0.73. That is by relaxation times and tunnelling, and without four-phonon scattering. It may be far off, and counts as no value. In our test in DFT, five real crystals with modes of up to 110i cm⁻¹ came out at 0.3 to 1.9 times their measured conductivities.", "Its harmonic spectrum, by frozen waves, leaves it unsettled whether any mode is imaginary.", "The remaining notes are on the crystal's structure and ground state.", "The ground state's moments on plutonium are the spins alone, without the orbital moments that spin–orbit coupling brings. The real moments on plutonium, and their order, may be quite different, or they may vanish.", "The magnetic order is undecided, since the lowest states are too close to rank with confidence."]}, "run_times": {"this_property": ["Drawing of randomly displaced supercells: 1 s on 4 vCPUs (AMD EPYC).", "r²SCAN single point, 162 runs (spin-polarised): from 25 s (27 atoms, 12 k-points) to 12 min (45 atoms, 12 k-points) on 16 vCPUs, summing to 4.4 h.", "PBEsol+U single point, 4 runs (9 atoms, spin-polarised): from 6 s (36 k-points, light settings) to 15 s (60 k-points) on 4 vCPUs (AMD EPYC), summing to 35 s.", "PBEsol+U search for the lowest filling of the orbitals, 2 runs (9 atoms, 3×3×3 k-mesh, spin-polarised, light settings): 5 to 13 s each on 4 vCPUs (AMD EPYC).", "PBEsol+U relaxation (9 atoms, 60 k-points, spin-polarised, 12 steps): 2.4 min on 4 vCPUs (AMD EPYC).", "PBEsol+U relaxation (9 atoms, 240 k-points, spin-polarised, 2 steps): 23 s on 16 vCPUs (AMD EPYC).", "PBEsol+U single point with band energies (9 atoms, 240 k-points, bands at 127 k-points, spin-polarised): 14 s on 16 vCPUs (AMD EPYC).", "PBEsol+U single point with band energies (9 atoms, 240 k-points, bands at 33 k-points, spin-polarised): 31 s on 4 vCPUs (AMD EPYC).", "PBEsol+U DFPT permittivity and Born charges with their ground state (9 atoms, 96 k-points, 384-point k-mesh for the field's response in a reduced basis, 640-point k-mesh for the sum of the electric susceptibility, spin-polarised): 4.3 min on 16 vCPUs (Intel Xeon).", "phono3py, harmonic phonons, after a fit of force constants to given forces (9 atoms, 1,210 q-points): 90 s on 16 vCPUs (AMD EPYC).", "phono3py, phonon Boltzmann transport by relaxation times with three-phonon scattering, after a fit of force constants to given forces (9 atoms, 1,210 q-points): 4.1 min on 16 vCPUs (AMD EPYC).", "Together these used 74 vCPU-hours."]}}